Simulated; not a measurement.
{"material": "amorphous SiO₂/largely crystalline HfO₂ with an oxide layer of B, at 3.6×10¹⁴ cations/cm²", "family": "thinner and thicker dipole layers between amorphous silica and largely crystalline hafnia", "design": {"dopant": "B", "codopant": null, "share": 50, "cations": 4}, "added_cations_1e14_per_cm2": {"B": 3.63}, "method": "Learned potentials made this structure. NEP89 quenched the two films, and PET-MAD relaxed them, and then, with every mass set to 25 u, melted the middle of the stack at 5000 K, held it at 3200 K for 4.5 ps, cooled it to 1400 K in 9 ps and then to 100 K, and relaxed it. r²SCAN at 500 eV (PAW, Γ point, dipole correction) then relaxed it for up to 12 steps, towards 0.12 eV/Å. Atoms tagged 0 stayed where the potentials put them, and those tagged 2 moved as one body. The undoped stacks' and crystalline oxides' values were calculated beforehand in the DFT code, with the same PAW files. A threshold shift is the vacuum step of a blank, which is the same stack with a layer of HfO₂, less this stack's. The blank's layer has as many cations as this one. What HSE06 adds to the blank is taken from a blank with eight. No cell was tested for whether bonds still join the silica to the hafnia.", "check_against_measurements": "At this dose the method failed its check. With La, Al and Y, mean shifts from the blank were 0.165 V off, where predicting no shift gives 0.166, though the three came out in the measured order. From the stack with no layer, which wasn't the check's zero, they were 0.05 V off. The measured values were interpolated or scaled from other doses, and the other elements and quantities are unchecked at this one. No measured shift was compared for B.", "limits": "There is no silicon channel, gate metal or fixed charge, and the layer was put at the interface by hand. The potentials have no explicit long-range electrostatics. PET-MAD's energies favour large dipoles more than r²SCAN's do, so it probably exaggerates differences between layers. The slab's free faces can set its gap. The melt's height is fixed by an assumed volume for each oxide, which the added thickness mostly repeats.", "note": "This is one small glass. Its step scatters from glass to glass by 0.6 to 1.2 V, depending on the layer, so only the mean of many is a prediction. A state's shares are as the DFT code divides it among the atoms, and another division would give other shares.", "zero_of_the_shifts": "The blank only adds HfO₂ to HfO₂, which should shift nothing, yet its vacuum step lies 0.21 ± 0.05 V from that of the stack with no layer, for an unknown cause. So the zero of these shifts is unsure by about that much, and those from the blank were mostly more negative than the measured ones. This layer's mean shift is negative from the blank and positive from the stack with no layer, so the calculation doesn't show which way it moves a threshold.", "threshold_shift_of_all_cells_V": {"mean": -0.098, "standard_error": 0.08, "cells": 127, "mean_from_the_stack_with_no_layer": 0.111}, "r2SCAN": {"vacuum_step_hafnia_less_silica_eV": 0.144, "slab_gap_eV": 3.732, "highest_filled_state_shares": {"O": 0.95, "Si": 0.0, "Hf": 0.05, "B": 0.0}, "lowest_empty_state_shares": {"O": 0.63, "Si": 0.1, "Hf": 0.23, "B": 0.04}, "threshold_shift_V": -1.982, "largest_force_left_eV_per_angstrom": 0.079, "dopants": {"B": {"effective_coordination_number": 2.91, "oxygen_bond_angstrom": 1.367, "share_of_its_oxygens_on_Si": 0.42, "share_of_its_oxygens_on_Hf": 0.75}}, "Si_O_Si_bridges": 42, "oxygens_on_one_Si": 12, "O_O_bonds": 0}, "structure_from_the_learned_potentials": {"cell_angstrom": [10.5, 10.5, 27.0], "elements": "O Si Si O O Si Si O O Si O O O O O O Si Si O O O O O Si O O O O O Si O O Si Si Si O O O O O Si O Si O O Si O Si O O O O O O Si Si Si O Si O Si O O O O O Si Si Si O O O O O O O Hf O O Hf Hf O Hf O Hf O O Hf O O O Hf O O Hf O Hf O O Hf O O O O Hf O O O Hf Hf O O O Hf O Hf O Hf O O O Hf O Hf O Hf O O O Hf O O Hf O O Hf O Hf O O O Hf O O O O O O O B B B O B", "tags": "0111011010010010000011001111000001011000110100110100011000110100110110001221211212112121121222211112112222122112222121112112211212111221221121221111111111", "positions_angstrom": [[3.617, 1.126, 7.194], [8.667, 9.819, 11.324], [3.111, 0.971, 11.109], [8.285, 0.526, 10.254], [2.63, 7.328, 5.367], [7.927, 3.244, 13.086], [5.54, 2.494, 11.383], [6.095, 4.151, 5.604], [7.479, 4.76, 13.299], [1.507, 3.139, 5.99], [9.418, 0.23, 5.821], [1.796, 8.17, 9.781], [2.141, 4.634, 5.751], [0.182, 6.115, 5.813], [6.17, 2.876, 9.958], [10.441, 2.784, 5.657], [6.279, 2.517, 5.794], [1.749, 6.162, 6.143], [7.219, 9.412, 6.672], [8.988, 1.961, 7.744], [2.509, 10.03, 11.179], [4.745, 1.067, 11.34], [2.459, 2.173, 5.093], [8.832, 9.543, 6.773], [9.186, 2.987, 12.071], [4.84, 8.192, 11.106], [9.512, 4.068, 9.659], [1.75, 8.073, 12.578], [9.32, 8.074, 6.377], [2.61, 7.685, 8.463], [4.846, 8.746, 6.134], [6.202, 2.205, 7.393], [6.778, 5.261, 6.594], [7.449, 7.028, 11.138], [9.443, 6.507, 6.749], [10.417, 1.678, 9.909], [8.728, 6.084, 11.042], [1.699, 2.822, 7.585], [9.465, 6.393, 8.38], [7.808, 2.2, 5.342], [9.139, 2.543, 15.75], [6.311, 6.335, 10.202], [3.26, 8.761, 5.91], [0.653, 5.968, 10.416], [5.09, 1.649, 5.078], [9.194, 1.832, 6.119], [2.843, 1.662, 9.675], [1.378, 8.876, 11.212], [9.324, 9.931, 8.272], [9.218, 1.216, 16.654], [3.969, 6.852, 8.776], [2.619, 8.9, 7.388], [6.53, 4.688, 8.094], [10.309, 9.438, 11.28], [10.117, 3.03, 10.746], [3.077, 2.262, 8.221], [6.088, 8.315, 7.04], [6.265, 6.781, 6.55], [9.679, 5.666, 9.79], [7.953, 10.21, 12.718], [3.602, 1.123, 5.563], [3.867, 3.634, 16.883], [8.343, 5.433, 6.25], [1.749, 6.509, 7.75], [2.376, 1.795, 12.264], [0.046, 2.793, 14.887], [5.746, 3.326, 8.471], [9.25, 0.912, 8.993], [5.205, 7.399, 9.702], [5.972, 8.356, 8.673], [3.092, 10.142, 5.06], [4.138, 3.494, 8.321], [4.746, 1.63, 14.319], [0.282, 7.806, 19.916], [0.33, 9.557, 21.871], [6.89, 9.408, 18.273], [1.696, 9.556, 20.396], [7.319, 7.358, 15.73], [2.915, 9.755, 14.93], [6.945, 2.549, 20.415], [0.622, 7.986, 17.526], [5.534, 0.804, 19.926], [6.352, 0.693, 17.58], [2.269, 5.465, 12.144], [9.537, 4.3, 21.507], [2.141, 7.085, 15.762], [8.389, 9.553, 21.936], [5.786, 4.496, 17.731], [6.74, 0.202, 15.676], [8.056, 4.299, 20.128], [6.671, 2.606, 18.202], [6.945, 6.05, 20.414], [3.132, 9.554, 21.931], [8.391, 6.053, 21.936], [1.696, 2.555, 20.394], [4.485, 6.628, 14.257], [7.905, 7.721, 17.584], [8.935, 3.796, 16.74], [6.734, 2.248, 12.467], [6.948, 9.551, 20.41], [1.566, 9.591, 18.328], [0.737, 9.361, 15.925], [5.575, 2.549, 21.887], [5.53, 4.298, 19.928], [1.695, 6.056, 20.396], [2.811, 7.806, 20.112], [6.163, 4.672, 15.807], [8.06, 7.801, 20.123], [9.535, 7.802, 21.506], [2.819, 3.613, 12.709], [7.067, 5.987, 18.308], [5.531, 7.795, 19.928], [8.39, 2.549, 21.94], [9.537, 0.802, 21.505], [5.576, 6.047, 21.887], [10.354, 4.559, 17.885], [0.28, 4.304, 19.915], [3.618, 1.892, 15.895], [5.214, 9.194, 13.248], [1.567, 5.993, 18.221], [0.332, 2.555, 21.872], [6.31, 0.389, 13.839], [4.475, 0.801, 17.209], [4.278, 4.303, 21.509], [5.574, 9.551, 21.877], [2.961, 7.918, 14.152], [8.085, 2.425, 14.501], [2.814, 0.803, 20.11], [4.454, 6.03, 17.76], [4.278, 7.802, 21.509], [0.849, 2.576, 18.183], [1.784, 0.924, 16.173], [0.318, 0.667, 17.754], [2.809, 4.308, 20.112], [0.331, 6.053, 21.873], [6.421, 6.082, 14.542], [0.284, 0.809, 19.914], [4.28, 0.802, 21.507], [6.61, 7.352, 12.551], [1.052, 4.49, 16.227], [8.062, 0.802, 20.12], [2.925, 5.511, 16.807], [3.133, 2.554, 21.923], [3.133, 6.056, 21.928], [1.026, 3.762, 11.286], [2.336, 3.428, 14.643], [9.485, 9.064, 17.759], [7.928, 8.494, 10.699], [4.598, 3.676, 11.931], [1.301, 5.169, 11.269], [5.535, 8.288, 12.306], [1.808, 10.122, 15.636], [9.643, 6.472, 17.549], [1.088, 3.556, 15.251]]}, "structure_after_r2SCAN": {"cell_angstrom": [10.5, 10.5, 27.0], "elements": "O Si Si O O Si Si O O Si O O O O O O Si Si O O O O O Si O O O O O Si O O Si Si Si O O O O O Si O Si O O Si O Si O O O O O O Si Si Si O Si O Si O O O O O Si Si Si O O O O O O O Hf O O Hf Hf O Hf O Hf O O Hf O O O Hf O O Hf O Hf O O Hf O O O O Hf O O O Hf Hf O O O Hf O Hf O Hf O O O Hf O Hf O Hf O O O Hf O O Hf O O Hf O Hf O O O Hf O O O O O O O B B B O B", "tags": "0111011010010010000011001111000001011000110100110100011000110100110110001221211212112121121222211112112222122112222121112112211212111221221121221111111111", "positions_angstrom": [[3.617, 1.126, 7.194], [8.709, 9.776, 11.253], [3.136, 0.881, 11.052], [8.282, 0.518, 10.227], [2.63, 7.328, 5.367], [8.021, 3.016, 12.967], [5.578, 2.375, 11.321], [6.095, 4.151, 5.604], [7.595, 4.526, 13.205], [1.507, 3.139, 5.99], [9.418, 0.23, 5.821], [1.749, 8.157, 9.721], [2.141, 4.634, 5.751], [0.182, 6.115, 5.813], [6.206, 2.854, 9.926], [10.441, 2.784, 5.657], [6.279, 2.517, 5.794], [1.749, 6.162, 6.143], [7.219, 9.412, 6.672], [8.988, 1.961, 7.744], [2.544, 9.938, 11.16], [4.767, 0.976, 11.19], [2.459, 2.173, 5.093], [8.832, 9.543, 6.773], [9.302, 2.859, 11.972], [4.854, 8.064, 11.128], [9.664, 4.041, 9.598], [1.56, 7.94, 12.447], [9.32, 8.074, 6.377], [2.61, 7.685, 8.463], [4.846, 8.746, 6.134], [6.202, 2.205, 7.393], [6.778, 5.261, 6.594], [7.489, 6.956, 11.084], [9.443, 6.507, 6.749], [10.488, 1.621, 9.837], [8.76, 6.005, 10.998], [1.699, 2.822, 7.585], [9.465, 6.393, 8.38], [7.808, 2.2, 5.342], [9.287, 2.058, 15.521], [6.362, 6.3, 10.106], [3.26, 8.761, 5.91], [0.698, 5.948, 10.474], [5.09, 1.649, 5.078], [9.194, 1.832, 6.119], [2.815, 1.612, 9.643], [1.348, 8.845, 11.153], [9.324, 9.931, 8.272], [9.464, 0.676, 16.28], [3.969, 6.852, 8.776], [2.619, 8.9, 7.388], [6.53, 4.688, 8.094], [10.328, 9.464, 11.117], [10.243, 2.978, 10.674], [3.077, 2.262, 8.221], [6.088, 8.315, 7.04], [6.265, 6.781, 6.55], [9.75, 5.64, 9.772], [8.145, 10.135, 12.694], [3.602, 1.123, 5.563], [3.942, 3.131, 16.82], [8.343, 5.433, 6.25], [1.749, 6.509, 7.75], [2.422, 1.72, 12.212], [0.159, 2.41, 14.622], [5.746, 3.326, 8.471], [9.258, 0.902, 8.985], [5.225, 7.368, 9.692], [5.972, 8.356, 8.673], [3.092, 10.142, 5.06], [4.138, 3.494, 8.321], [4.86, 1.379, 14.219], [0.413, 7.264, 19.703], [0.462, 9.015, 21.658], [6.988, 8.895, 18.078], [1.828, 9.014, 20.183], [7.353, 6.943, 15.592], [2.967, 9.123, 14.664], [7.076, 2.007, 20.202], [0.731, 7.448, 17.335], [5.665, 0.262, 19.713], [6.302, 0.188, 17.518], [2.151, 5.426, 12.383], [9.668, 3.758, 21.294], [2.069, 6.523, 15.605], [8.52, 9.011, 21.723], [5.876, 4.006, 17.525], [6.887, -0.084, 15.638], [8.188, 3.757, 19.915], [6.744, 2.096, 17.997], [7.076, 5.508, 20.201], [3.263, 9.012, 21.718], [8.522, 5.511, 21.723], [1.827, 2.013, 20.18], [4.447, 6.226, 14.028], [8.015, 7.234, 17.437], [9.01, 3.239, 16.572], [6.805, 2.088, 12.332], [7.08, 9.009, 20.197], [1.706, 9.048, 18.104], [0.822, 8.868, 15.74], [5.706, 2.007, 21.674], [5.661, 3.756, 19.715], [1.826, 5.514, 20.183], [2.942, 7.264, 19.899], [6.14, 4.25, 15.568], [8.191, 7.259, 19.91], [9.666, 7.26, 21.293], [2.881, 3.512, 12.685], [7.189, 5.445, 18.094], [5.662, 7.253, 19.714], [8.521, 2.007, 21.727], [9.669, 0.26, 21.292], [5.707, 5.505, 21.674], [10.384, 4.052, 17.73], [0.411, 3.762, 19.702], [3.676, 1.457, 15.757], [5.489, 9.14, 13.164], [1.669, 5.474, 18.05], [0.464, 2.013, 21.659], [6.524, 0.261, 13.824], [4.451, 0.27, 17.026], [4.41, 3.761, 21.295], [5.706, 9.009, 21.664], [2.763, 7.296, 13.933], [8.17, 2.068, 14.306], [2.945, 0.261, 19.897], [4.543, 5.551, 17.548], [4.41, 7.26, 21.295], [0.961, 2.03, 17.94], [1.897, 0.411, 15.856], [0.449, 0.104, 17.494], [2.941, 3.766, 19.899], [0.462, 5.511, 21.66], [6.416, 5.737, 14.401], [0.416, 0.267, 19.701], [4.411, 0.26, 21.294], [6.659, 7.158, 12.499], [1.052, 4.049, 16.092], [8.193, 0.26, 19.907], [3.006, 4.987, 16.646], [3.264, 2.012, 21.71], [3.264, 5.514, 21.715], [1.141, 3.728, 11.25], [2.463, 3.145, 14.58], [9.602, 8.563, 17.569], [7.949, 8.439, 10.672], [4.642, 3.561, 11.893], [1.297, 5.151, 11.362], [5.637, 8.168, 12.292], [1.902, 9.59, 15.374], [9.733, 5.961, 17.358], [1.155, 3.167, 15.095]]}, "run_times": ["melt and quench of 2 cells with the learned potential PET-MAD, 64 runs (154 atoms): 2,157 to 5,452 s each on 4 vCPUs (AMD EPYC, Intel Xeon).", "r²SCAN relaxation, 128 runs (154 atoms): 102 to 802 s each on 16 vCPUs (AMD EPYC, Intel Xeon).", "HSE06 single point, 4 runs (154 atoms): 323 to 417 s each on 16 vCPUs (AMD EPYC)."]}